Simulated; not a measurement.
{"formula": "Cs2GaBSe4", "space_group": "C2", "property": "refractive index and optical absorption", "method": {"name": "r²SCAN+rVV10 by independent particles, moved to HSE06's gap, without excitons, local fields, phonons or spin–orbit coupling", "program": "dft", "known_error": "In our tests on 54 crystals with direct gaps over 1.2 eV, it missed the refractive index measured below the gap by 3% on average, while Abbe numbers were about a quarter too high, and absorption near the edge was often only half the measured."}, "notes": ["Local fields, which are strong in a molecule or a molecular ion, would lower the index most along its bonds, and can halve the birefringence.", "The onsets share the error of HSE06's gap. In our tests on 150 semiconductors to which it gave 1 to 4 eV, HSE06 missed the measured gap by 0.3 eV on average, and was up to about 1 eV too narrow in ionic ones.", "Coordinates of k are in the reciprocal axes of the conventional cell.", "The remaining notes are on the crystal's structure and ground state.", "The gap in r²SCAN+rVV10 is typically 20 to 30% too narrow, by our tests."], "structure": {"cell": {"a": 7.351, "b": 12.436, "c": 5.966, "beta": 113.71}, "sites": [["Cs", "2a", 0, 0, 0], ["Cs", "2b", 0, 0.2834, 0.5], ["Ga", "2a", 0, 0.6426, 0], ["B", "2b", 0, 0.646, 0.5], ["Se", "4c", 0.1684, 0.7438, 0.8005], ["Se", "4c", 0.1698, 0.5465, 0.373]], "relaxed_in": "r²SCAN+rVV10", "starting_structure": "a calculated one from the Open Quantum Materials Database"}, "values": {"refractive_index_at_long_wavelengths": 2.1, "electronic_permittivity": 4.43, "refractive_index_at_589_nm": 2.19, "refractive_index_at_589_nm_by_polarisation": {"perpendicular to the bc plane": 2.1, "along b": 2.13, "along c": 2.33}, "birefringence_at_long_wavelengths": 0.2, "birefringence_at_589_nm": 0.229, "abbe_number": 18, "onset_of_direct_absorption_at_1_per_μm_eV": 3.7, "onset_above_band_gap_eV": 0.38, "onset_of_direct_absorption_at_10_per_μm_eV": 4.49, "direct_absorption_at_589_nm_per_μm": 0, "efficiency_of_an_ideal_solar_cell_0.5_μm_thick_by_direct_absorption_percent": 0.6}, "ground_state": {"method": "r²SCAN+rVV10", "program": "dft", "energy_above_hull_meV_per_atom": 51, "magnetic_order": "none"}, "notes_on_the_results": {"notes": ["Every transition is moved up by 0.61 eV, which makes the least direct gap 3.56 eV, as in HSE06. The band gap in HSE06 is 3.32 eV, and without phonons nothing is absorbed between the two.", "The transition across r²SCAN+rVV10's least direct gap, at a point near k = (0, 0.51, 0), is weak: its Kane energy 2|p|²/m is 0.05 eV, as a mean over polarisations. The first transition at that point whose mean Kane energy is 1 eV or more lies 0.91 eV higher.", "Some polarisation reaches 1 per μm at 3.66 eV, and at 3.74 eV all of them do, a spread of 0.09 eV. The first polarisation lies along c and the last at 47° from a, 65° apart.", "Up to 11 eV, the mean ε₂, smoothed by 0.1 eV, has peaks of 7.1 at 6.1 eV, 7.7 at 7.1 eV and 6.6 at 7.9 eV."]}, "run_times": {"this_property": ["HSE06 single point with band energies (8 atoms, 36 k-points, bands at 9 k-points): 25 s on 16 vCPUs (Intel Xeon).", "r²SCAN+rVV10 single point with independent-particle optics (8 atoms, 80 k-points, 93 bands, k·p interpolation between the k-points): 35 s on 4 vCPUs (AMD EPYC).", "r²SCAN+rVV10 single point with independent-particle optics (8 atoms, 80 k-points, 1 k-point for the optics, 19 empty bands): 24 s on 4 vCPUs (AMD EPYC).", "Together these used 11 vCPU-minutes."]}}